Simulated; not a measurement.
{"conductor": "NiAl (CsCl type)", "boundary": "Σ3 (111)[1-10] symmetric tilt boundary", "disorientation_deg": 60, "series": ["The resistance of grain boundaries in NiAl (CsCl type): symmetric tilt about [1-10]", "The resistance of grain boundaries in NiAl (CsCl type): symmetric tilt about [11-2]", "The resistance of grain boundaries in NiAl (CsCl type): twist on (111)", "The resistance of grain boundaries in NiAl (CsCl type): the misorientation of the (111) twin, on other planes through [1-10]", "The resistance of the Σ3 (111)[1-10] symmetric tilt boundary in cubic conductors"], "method": "Landauer transmission at zero bias between two semi-infinite perfect crystals, from plane-wave PAW DFT in our DFT code, in r²SCAN, PBEsol and LAK (the meta-GGA of Lebeda, Aschebrock and Kümmel), all on one structure. The junction's potential comes from a slab of 61 atoms, with about 15 Å or more of each crystal, k-points that span 38 Å or more, a Gaussian smearing of 0.1 eV and no search for lower electronic states. The program then solved that slab again with Fermi–Dirac occupations at 300 K, on k-points that it chose for an error of 1% in the resistance (70 inequivalent ones in r²SCAN, where the table of runs counts the first run's). Each crystal's potential comes from a bulk run of its own. The plane waves fade out smoothly around 480 eV in r²SCAN, 360 eV in PBEsol and 570 eV in LAK. The conductance per area, G, is averaged over the electrons' energies at 300 K, with the atoms at rest, and is summed over 265 inequivalent k-points in r²SCAN, which the program refined. With G₁ and G₂ the perfect crystals' ballistic conductances, the specific resistance is 1/G − (1/G₁ + 1/G₂)/2, a formula that takes the arriving electrons' directions to be randomised. 1 fΩ m² is 10⁻¹⁵ Ω m².", "structure_found_by": "The clean boundary is flat, ordered and at 0 K. 665 trials on interatomic potentials, ranked by the learned potential PET-MAD, proposed its forms, at the crystal's own composition. r²SCAN relaxed the best in a periodic bicrystal, whose boundaries are about 14 Å apart, and this is the lowest that ended soundly, or the simplest that ties with it. It was then set between two perfect crystals at r²SCAN's lattice, which were held at the offset of that bicrystal's grains, and r²SCAN relaxed the 21 Å between them again, in a slab with about 7 Å or more of each.", "tests": "On 15 ordered grain boundaries in 11 conductors, 25 Å of each crystal in the slab changed the resistance by at most 0.5%. Relaxing a region about 10 Å thicker around each of those boundaries changed its resistance by at most 2%. As a second code, SIESTA with TBtrans repeated 200 of our smaller ordered boundaries in PBEsol, on the same structures and by the same formula. Of those, 95 had a guest, and 183 were drawn at random. It gave no result on 2 more. Our DFT code's whole resistance differed from SIESTA's by a median 1.3%, and by at most 20%.", "lab_check": "We found no usable measurement of the resistance of a boundary or fault in such a compound. On elemental metals' clean boundaries this method missed its lab check, as in earlier studies, since real polycrystals resisted up to several times as much.", "results": {"r²SCAN": {"specific_resistance_fOhm_m2": 0.7, "conductance_per_fOhm_m2": 0.6146, "perfect_crystal's_ballistic_conductance_per_fOhm_m2": 1.08, "percent_of_channels_reflected": 43.1, "program's_estimate_of_the_k_sum's_error_in_the_conductance_percent": 0.6}, "PBEsol": {"specific_resistance_fOhm_m2": 0.681, "conductance_per_fOhm_m2": 0.6235, "perfect_crystal's_ballistic_conductance_per_fOhm_m2": 1.08, "percent_of_channels_reflected": 42.4, "program's_estimate_of_the_k_sum's_error_in_the_conductance_percent": 0.6}, "LAK": {"specific_resistance_fOhm_m2": 0.718, "conductance_per_fOhm_m2": 0.6073, "perfect_crystal's_ballistic_conductance_per_fOhm_m2": 1.08, "percent_of_channels_reflected": 43.6, "program's_estimate_of_the_k_sum's_error_in_the_conductance_percent": 0.6}}, "range_across_methods_as_percent_of_their_mean": 5.4, "resistivity_that_one_such_boundary_across_a_line_every_10_nm_would_add_uOhm_cm": {"r²SCAN": 7.0, "PBEsol": 6.81, "LAK": 7.18}, "copper_calculated_likewise": {"boundary": "Σ5 (210)[001] symmetric tilt boundary", "specific_resistance_fOhm_m2": {"r²SCAN": 0.142, "PBEsol": 0.14, "LAK": 0.146}, "this_boundary's_over_that": {"r²SCAN": 4.9, "PBEsol": 4.9, "LAK": 4.9}}, "the_boundary": {"about": "In r²SCAN, for the clean boundary in the periodic bicrystal. A bond joins unlike atoms within 3.1 Å. An atom is disturbed if its neighbours lie, as a root mean square, over a tenth of the shortest bond from their places in either grain.", "lattice_constants_A": [2.864, 2.864, 2.864], "energy_J_m2": 0.834, "excess_volume_A3_per_A2": 0.34, "repeat's_area_A2": 14.2, "the_boundary's_plane_is": "a mirror", "disturbed_atoms_per_nm2": 35.2, "net_bonds_missing_per_nm2": 14.1, "shortest_distances_A": {"bicrystal": {"Al–Al": 2.83, "Al–Ni": 2.34, "Ni–Ni": 2.36}, "bulk": {"Al–Al": 2.86, "Al–Ni": 2.48, "Ni–Ni": 2.86}}}, "its_electrons": {"method": "r²SCAN", "percent_reflected_at_0.15_eV_below_the_Fermi_level_at_it_and_0.15_eV_above": [41, 43, 44], "least_and_most_Bader_charge_e": {"between_the_crystals": {"Al": [1.73, 1.95], "Ni": [-2.11, -1.56]}, "in_the_lower_crystal": {"Ni": -1.94, "Al": 1.93}}}, "structure": {"repeat_in_the_plane_A": [[4.05, 0.0, 0.0], [2.025, 3.5074, 0.0]], "lower_crystal": {"fills_the_heights_below_A": 3.062, "vectors_A": [[-2.025, 3.5074, 0.0], [-4.05, 0.0, 0.0], [-2.025, 1.1691, 1.6534]], "atoms_A": [["Ni", 3.037, 1.754, 4.302], ["Al", 3.037, 1.754, 6.782]]}, "atoms_between_A": [["Al", 5.062, 2.923, 3.469], ["Ni", 3.037, 1.754, 4.305], ["Al", 1.012, 0.585, 5.125], ["Ni", 5.062, 2.923, 5.944], ["Al", 3.037, 1.754, 6.791], ["Ni", 1.012, 0.585, 7.586], ["Al", 5.062, 2.923, 8.439], ["Ni", 3.037, 1.754, 9.286], ["Al", 1.012, 0.585, 10.036], ["Ni", 5.062, 2.923, 10.976], ["Al", 3.037, 1.754, 11.81], ["Ni", 1.012, 0.585, 12.38], ["Al", 5.062, 2.923, 13.564], ["Ni", 1.012, 0.585, 14.748], ["Al", 3.037, 1.754, 15.318], ["Ni", 5.062, 2.923, 16.151], ["Al", 1.012, 0.585, 17.091], ["Ni", 3.037, 1.754, 17.842], ["Al", 5.062, 2.923, 18.688], ["Ni", 1.012, 0.585, 19.541], ["Al", 3.037, 1.754, 20.336], ["Ni", 5.062, 2.923, 21.183], ["Al", 1.012, 0.585, 22.002], ["Ni", 3.037, 1.754, 22.822], ["Al", 5.062, 2.923, 23.658]], "upper_crystal": {"fills_the_heights_above_A": 24.066, "vectors_A": [[2.025, -3.5074, 0.0], [4.05, 0.0, 0.0], [2.025, -1.1691, 1.6534]], "atoms_A": [["Ni", 3.037, 1.754, 17.865], ["Al", 3.037, 1.754, 20.345]]}}, "run_times": ["r²SCAN relaxation between two leads, in our DFT code (41 atoms): 14 s on 16 vCPUs (AMD EPYC).", "r²SCAN transmission in our DFT code (61 atoms): 158 s on 32 vCPUs (AMD EPYC).", "PBEsol transmission in our DFT code (61 atoms): 101 s on 32 vCPUs (AMD EPYC).", "LAK transmission in our DFT code (61 atoms): 262 s on 32 vCPUs (AMD EPYC)."]}